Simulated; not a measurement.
{"formula": "C2H9N4O4PS", "space_group": "P-1", "property": "Bader charges", "method": {"name": "r²SCAN+rVV10, with Bader's analysis of the density", "program": "our DFT code", "known_error": "In our tests on over 100 crystals, our DFT code's and VASP's mean charges of an element differed by 0.01 e in the median, and by about 0.3 e at most, in perchlorates, where our DFT code's match a calculation with all the electrons."}, "notes": ["Sites are numbered by element in the order of the structure's list, and are given only where an element's atoms differ by 0.05 e or more.", "A Bader charge is not an oxidation state: in a salt it's usually smaller, and in an alloy it also counts how the atoms share the space.", "Our own script averages the atoms' charges, and gives any maximum of the density on a bond between two like atoms of a non-metal or metalloid to those atoms.", "The remaining notes are on the crystal's structure and ground state.", "In a crystal of molecules, the gap in r²SCAN+rVV10 was typically 35 to 45% narrower than by G₀W₀ in our tests."], "values": {"mean_charges_e": {"C": 1.33, "H": 0.54, "P": 3.87, "O": -1.51, "N": -1.32, "S": -0.06}, "charges_of_unlike_sites_e": {"C1": 1.83, "C2": 0.83, "H1": 0.52, "H2": 0.51, "H3": 0.49, "H4": 0.52, "H5": 0.47, "H6": 0.66, "H7": 0.49, "H8": 0.67, "H9": 0.5, "O1": -1.53, "O2": -1.48, "O3": -1.54, "O4": -1.49}, "mean_basin_volumes_Å3": {"C": 6.0, "H": 2.4, "P": 2.9, "O": 16.9, "N": 16.1, "S": 33.4}}, "structure": {"cell": {"a": 4.435, "b": 8.286, "c": 11.371, "alpha": 88.41, "beta": 87.47, "gamma": 87.36}, "sites": [["C", "2i", 0.1094, 0.136, 0.2498], ["C", "2i", 0.1498, 0.649, 0.6295], ["H", "2i", 0.045, 0.8979, 0.2773], ["H", "2i", 0.0717, 0.4189, 0.6933], ["H", "2i", 0.1149, 0.968, 0.6137], ["H", "2i", 0.1634, 0.375, 0.2323], ["H", "2i", 0.3023, 0.4335, 0.5657], ["H", "2i", 0.3103, 0.5932, 0.9245], ["H", "2i", 0.3106, 0.2082, 0.0943], ["H", "2i", 0.2655, 0.2415, 0.8656], ["H", "2i", 0.3642, 0.0043, 0.1305], ["P", "2i", 0.2856, 0.6583, 0.1062], ["O", "2i", 0.0253, 0.721, 0.1861], ["O", "2i", 0.1636, 0.6555, 0.9787], ["O", "2i", 0.422, 0.4969, 0.1464], ["O", "2i", 0.4679, 0.2095, 0.9029], ["N", "2i", -0.0154, 0.9895, 0.6883], ["N", "2i", 0.0376, 0.2916, 0.28], ["N", "2i", 0.1609, 0.4893, 0.6263], ["N", "2i", 0.2906, 0.1171, 0.1545], ["S", "2i", 0.3439, 0.7627, 0.5294]], "relaxed_in": "r²SCAN+rVV10", "starting_structure": "a measured one from the Crystallography Open Database"}, "ground_state": {"method": "r²SCAN+rVV10", "program": "our DFT code", "energy_above_hull_meV_per_atom": 49, "magnetic_order": "none"}, "notes_on_the_results": {"notes": ["The basins leave out 3% of the cell, where the density is under 0.001 electrons per bohr³."]}, "run_times": {"this_property": ["Our DFT code, r²SCAN+rVV10 single point with Bader charges (42 atoms, 108 k-points): 24 s on 16 vCPUs (AMD EPYC)."]}}